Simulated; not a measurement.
{"formula": "BaScPuO6", "space_group": "P-31c", "property": "refractive index and optical absorption", "method": {"name": "r²SCAN by independent particles, moved to HSE06's gap, without excitons, local fields, phonons or spin–orbit coupling", "program": "dft", "known_error": "We have no test on magnets, and in our tests on 54 other crystals with direct gaps over 1.2 eV, it missed the refractive index measured below the gap by 3% on average."}, "notes": ["In a magnet one shift for all transitions is crude, and those within an ion's own shell, which colour many such crystals, are missing. With Pu, spin–orbit coupling could lower the edge by anything from almost nothing to about 1.2 eV, and no value from this spectrum is corrected for that. If p, d or f levels of Pu form a band edge, spin–orbit coupling mixes them, which can brighten a weak or forbidden transition, though not one that parity forbids, and can shrink the spread between polarisations. r²SCAN misplaces the f levels of Pu, so the transitions from or to them are unreliable.", "Spin–orbit coupling, which is left out, splits a partly filled f shell, and may change the gap and this spectrum markedly.", "The onsets share the error of HSE06's gap. We have no test on such magnets, and in our tests on four magnetic dioxides of actinides HSE06 missed the measured gap by 0.3 eV on average.", "The remaining notes are on the crystal's structure and ground state.", "A partly filled 5f shell has several states in r²SCAN, and a calculation can end in one that is up to 0.1 eV per atom above the lowest, with another gap and another ranking of the magnetic orders.", "r²SCAN puts the filled 5f levels of plutonium too high and the empty ones too low, so the real gap may be much wider than r²SCAN's, as it was by 1.5 to 2 eV in our tests of three dioxides.", "With spin–orbit coupling a gap in r²SCAN is usually too narrow, so it needn't be nearer the real one than the gap without.", "r²SCAN can choose the wrong magnetic order, or give one to a crystal that really has none."], "caution": "The crystal's structure or ground state is in some doubt; see the notes after the results.", "structure": {"cell": {"a": 5.537, "c": 11.258}, "sites": [["Ba", "2b", 0, 0, 0], ["Sc", "2c", "1/3", "2/3", 0.25], ["Pu", "2d", "2/3", "1/3", 0.25], ["O", "12i", 0.0152, 0.3845, 0.6526]], "relaxed_in": "r²SCAN", "starting_structure": "a calculated one from the Alexandria database"}, "values": {"refractive_index_at_long_wavelengths": 2.07, "electronic_permittivity": 4.28, "refractive_index_at_589_nm": 2.16, "refractive_index_at_589_nm_by_polarisation": {"across c": 2.22, "along c": 2.05}, "birefringence_at_long_wavelengths": 0.144, "birefringence_at_589_nm": 0.17, "abbe_number": 14, "onset_of_direct_absorption_at_1_per_μm_eV": 3.24, "onset_above_band_gap_eV": 0.11, "onset_of_direct_absorption_at_10_per_μm_eV": 3.61, "direct_absorption_at_589_nm_per_μm": 0, "efficiency_of_an_ideal_solar_cell_0.5_μm_thick_by_direct_absorption_percent": 2.5}, "ground_state": {"method": "r²SCAN", "program": "dft", "energy_above_hull_meV_per_atom": 58, "magnetic_order": "ferromagnetic", "kind_of_order_is_decided_in_this_method": false}, "notes_on_the_results": {"notes": ["Every transition is moved up by 1.18 eV, which makes the least direct gap 3.16 eV, as in HSE06. The band gap in HSE06 is 3.13 eV, and without phonons nothing is absorbed between the two.", "The transition across r²SCAN's least direct gap, at Γ, is weak: its Kane energy 2|p|²/m is 0.01 eV, as a mean over polarisations (0.02 across c and 0.00 along c). That is summed over the 2 transitions within about 0.03 eV of the lowest. The first transition at that point whose mean Kane energy is 1 eV or more lies 1.15 eV higher.", "Some polarisation reaches 1 per μm at 3.21 eV, and at 3.34 eV all of them do, a spread of 0.13 eV. By axis, it is first reached at 3.34 eV across c and 3.21 eV along c.", "Up to 10 eV, the mean ε₂, smoothed by 0.1 eV, has peaks of 2.9 at 3.8 eV, 3.9 at 4.3 eV, 4.4 at 6.3 eV and 5.4 at 7.6 eV.", "Sunlight (AM1.5G) offers 1.2 mA/cm² above the band gap of 3.13 eV, of which a film 500 nm thick on a mirror, with no reflection at its front, absorbs 1.0. With only the radiative loss of a perfect absorber with that gap, a film's efficiency would be 2.5%.", "The remaining notes are on the crystal's structure and ground state.", "The ground state's moments on plutonium are the spins alone, without the orbital moments that spin–orbit coupling brings. The real moments on plutonium, and their order, may be quite different, or they may vanish.", "The magnetic order is undecided, since the lowest states are too close to rank with confidence.", "The gap depends on the order: in r²SCAN and on the same k-points, another state, with opposed spins and no net moment, has a gap that is 0.08 eV wider."]}, "run_times": {"this_property": ["HSE06 single point with band energies, 2 runs (18 atoms, 32 k-points, bands at 1 k-point, spin-polarised): 2.0 to 2.2 min each on 16 vCPUs (Intel Xeon).", "PBEsol+U single point, 2 runs (18 atoms, 12 k-points, spin-polarised): 6 s each on 4 vCPUs (AMD EPYC).", "PBEsol+U search for the lowest filling of the orbitals (18 atoms, 12 k-points, spin-polarised, light settings): 65 s on 4 vCPUs (AMD EPYC).", "r²SCAN single point with independent-particle optics, 2 runs (18 atoms, 196 k-points, spin-polarised): 57 s (1 k-point for the optics, 72 empty bands) and 13 min (105 empty bands, k·p interpolation between the k-points) on 16 vCPUs (Intel Xeon).", "Together these used 4.9 vCPU-hours."]}}